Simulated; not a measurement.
{"formula": "PbCuHgO4", "space_group": "Imma", "property": "magnetic ground state among collinear orders", "method": {"name": "r²SCAN", "program": "dft", "known_error": "On oxides and halides that come out as metals without a U in our tests, it told rightly whether a magnet has a net moment or is an antiferromagnet in 25 of 44, and gave moments to 32 of 38 that have no magnetic order. Its competing phases and elements may have used any of our builds. Put on one zero, their energies agreed within 0.13 meV per atom in nine of ten, but about one magnetic run in fifty ended in another state."}, "notes": ["The moments are spins alone, and a site's is that within a sphere whose radius is about 0.4 of its atom's shortest bond.", "A label such as O1 counts that element's sites, in the structure's order.", "The values with spin–orbit coupling rest on a further run, with no atom moved and the spins started along c. All the others leave it out.", "r²SCAN binds monovalent Cu in oxides too weakly against divalent Cu and the metal, by about 0.1 eV for each Cu atom in our test against measurement. So it makes Cu₂O unstable against CuO and Cu, though the real one is stable.", "Without a U, r²SCAN can turn an insulating oxide or halide with moments into a metal.", "r²SCAN can give a metal moments that are too large, or that the real one lacks, and can choose the wrong order."], "caution": "Some of these results are doubtful; see the notes after them.", "structure": {"cell": {"a": 5.904, "b": 6.544, "c": 9.983}, "sites": [["Pb", "4a", 0, 0, 0], ["Cu", "4c", 0.25, 0.25, 0.25], ["Hg", "4e", 0, 0.25, 0.6725], ["O", "8h", 0, 0.0525, 0.2221], ["O", "8i", 0.2406, 0.25, 0.994]], "relaxed_in": "r²SCAN", "starting_structure": "a calculated one from the Alexandria database"}, "values": {"magnetic_order": "antiferromagnetic", "kind_of_order_is_decided_in_this_method": true, "net_moment_μB_per_formula_unit": 0.0, "site_moments_μB": {"Cu": [0.65, -0.65], "O1": [0.14, -0.14, 0.0]}, "with_spin_orbit": {"sizes_of_spin_moments_μB": {"Cu": 0.64}}, "without_it_on_the_same_k_points": {"sizes_of_spin_moments_μB": {"Cu": 0.65}}, "list_of_orders": [{"order": "the ground state's order (spins opposed in half of the Cu–Cu pairs at 2.94 Å, half at 5.98 Å and all at 6.55 Å)", "energy_meV_per_magnetic_atom": -9.4}, {"order": "spins opposed in half of the Cu–Cu pairs at 2.94 Å, half at 5.98 Å and none at 6.55 Å", "energy_meV_per_magnetic_atom": -3.8}, {"order": "spins opposed in none of the Cu–Cu pairs at 2.94 Å, half at 5.98 Å and all at 6.55 Å", "energy_meV_per_magnetic_atom": -2.3}, {"order": "spins opposed in all of the Cu–Cu pairs at 2.94 Å, all at 5.98 Å and none at 6.55 Å", "energy_meV_per_magnetic_atom": -0.2}, {"order": "parallel spins", "energy_meV_per_magnetic_atom": 0}]}, "ground_state": {"method": "r²SCAN", "program": "dft", "energy_above_hull_meV_per_atom": 43}, "notes_on_the_results": {"notes": ["By their coarse meshes of k-points, the list's energies can be several meV off.", "Spins are opposed in half of the Cu–Cu pairs at 2.95 Å. The spins form (110) layers 2.2 Å apart, two up and two down.", "This is the lowest state found from nine collinear starts. The list's distances and energies, per Cu, are from rougher runs with fewer k-points, on the structure relaxed from parallel spins. With the two compared states relaxed and with the full k-points, this state lies 7.4 meV per Cu below parallel spins. The list leaves out further states, from +0.1 up.", "In its magnetic order, a distortion shifts atoms by up to 0.01 Å, which is averaged out in the structure that is given.", "Spin–orbit coupling takes the ground state's density of states at the Fermi level from 0.07 to 0.20 per eV per atom."]}}